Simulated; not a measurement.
{"conductor": "Ru (hcp)", "grain_boundary": "asymmetric 70° boundary (10 -6 -4 1)/(8 -6 -2 -9)", "guest": "N", "series": ["One N atom in each repeat of the asymmetric 70° boundary (10 -6 -4 1)/(8 -6 -2 -9) of Ru (hcp)"], "method_of_the_energies": "Plane-wave PAW DFT in our DFT code, at 0 K, without vibrations or spin–orbit coupling. The periodic cell has 238 atoms, and two boundaries about 16 Å apart, which an inversion makes alike. r²SCAN relaxed its atoms (to 0.015 eV/Å, on a coarser mesh, and without the program's test for saddles) and its third vector. The energies are single points on a mesh of 20 k-points in the whole zone, in a single layer along the normal, with a Gaussian smearing of 0.15 eV extrapolated to none, and with the search for lower electronic states on. Those in PBEsol and RPBE are on r²SCAN's structures, scaled evenly to each method's own bulk volume. The plane waves fade out smoothly around 540 eV in r²SCAN, 510 eV in PBEsol and 510 eV in RPBE. The segregation energy is the cost of moving the guest to the boundary from the perfect crystal, so a negative one favours the boundary. In the perfect crystal the guest has the lowest of 3 forms that r²SCAN relaxed, in holes that a learned potential proposed or in an atom's place. That cell is fixed, and has 144 sites and 66 k-points. Any of the host's atoms that are gained or lost count at the bulk's energy. The clean boundary has the same cutoffs and k-points.", "method_of_the_resistance": "Landauer transmission at zero bias between two semi-infinite perfect crystals, from plane-wave PAW DFT in our DFT code, in r²SCAN, PBEsol and LAK (the meta-GGA of Lebeda, Aschebrock and Kümmel), all on one structure. The junction's potential comes from a slab of 344 atoms, with about 15 Å or more of each crystal, k-points that span 38 Å or more, a Gaussian smearing of 0.1 eV and no search for lower electronic states. Each crystal's potential comes from a bulk run of its own. The plane waves fade out smoothly around 540 eV in r²SCAN, 510 eV in PBEsol and 570 eV in LAK. The conductance per area, G, is averaged over the electrons' energies at 300 K, with the atoms at rest, and is summed over 52 inequivalent k-points in r²SCAN, on a fixed mesh of 10×10. With G₁ and G₂ the perfect crystals' ballistic conductances, the specific resistance is 1/G − (1/G₁ + 1/G₂)/2, a formula that takes the arriving electrons' directions to be randomised. 1 fΩ m² is 10⁻¹⁵ Ω m². The junction is one boundary of the periodic cell, cut midway to the next on each side, and not relaxed again. The program's second, refined self-consistent run was left out.", "structure_found_by": "The clean boundary is the lowest that r²SCAN relaxed after a search on learned potentials. The learned potential PET-MAD relaxed one N atom in each of 152 of the boundary's holes, which gave 130 unlike sites that lie within 4 Å of its plane and beside a disturbed atom. This series takes that potential's three lowest, and others spread evenly over its ranks. This one was number 42 from the lowest, and r²SCAN relaxed it, with no annealing. The guests repeat with the cell.", "tests": "For three lone O and C atoms at such boundaries in Ru and Cu, finer meshes at the boundary changed the segregation energy by at most 0.025 eV (2.5%). A finer sum over k-points, with 15 Å of each crystal in place of 11, changed the added resistance by at most 3% of itself. Thicker grains weren't tested with a guest. Without one, grains about 1.7 times as thick changed the resistance by 7% in MoSi2, by 4% in Cu and by under 2% in seven other conductors. On 15 ordered grain boundaries in 11 conductors, 25 Å of each crystal in the slab changed the resistance by at most 0.5%. As a second code, SIESTA with TBtrans repeated 21 of our smaller general boundaries and faults in PBEsol, on the same structures and by the same formula. Of those, 9 had guests, and all were drawn at random. Our DFT code's whole resistance differed from SIESTA's by a median 0.9%, and by at most 19%.", "lab_check": "We found no usable measurement of what a known amount of an impurity adds to a boundary's resistance. On elemental metals' clean boundaries this method missed its lab check, as in earlier studies, since real polycrystals resisted up to several times as much. These energies haven't been compared with measurements.", "geometry": {"chosen": "At random, from the boundaries with unlike planes on the two sides that fit a small periodic cell, are turned by over 15° and lie over 10° from a symmetric one. It stands for a general boundary, but isn't a draw from a real film's.", "lower grain": {"plane": "(10 -6 -4 1)", "along_x": "[0 -1 1 -2]"}, "upper grain": {"plane": "(8 -6 -2 -9)", "along_x": "[-2 -5 7 0]"}, "disorientation_deg": 70, "that_smallest_equivalent_rotation's_axis_from_the_boundary's_normal_deg": 36, "largest_strain_of_either_grain_in_the_plane_percent": 0.14, "r²SCAN_lattice_constants_A": [2.704, 2.704, 4.262]}, "guests_per_nm2": 0.99, "segregation_energy_eV": {"r²SCAN": -1.17, "PBEsol": -1.14, "RPBE": -1.07}, "resistance": {"r²SCAN": {"specific_resistance_fOhm_m2": 0.834, "conductance_per_fOhm_m2": 0.6813, "perfect_crystal's_ballistic_conductance_per_fOhm_m2": {"lower grain": 1.48, "upper grain": 1.69}, "percent_of_channels_reflected": {"lower grain": 54.1, "upper grain": 59.6}, "percent_that_must_reflect_for_want_of_a_channel_at_the_same_wavevector_of_this_cell": {"lower grain": 0.0, "upper grain": 12.0}, "change_in_the_resistance_on_every_other_k_point_percent": 0.4}, "PBEsol": {"specific_resistance_fOhm_m2": 0.835, "conductance_per_fOhm_m2": 0.6796, "perfect_crystal's_ballistic_conductance_per_fOhm_m2": {"lower grain": 1.48, "upper grain": 1.68}, "percent_of_channels_reflected": {"lower grain": 53.9, "upper grain": 59.5}, "percent_that_must_reflect_for_want_of_a_channel_at_the_same_wavevector_of_this_cell": {"lower grain": 0.0, "upper grain": 13.0}, "change_in_the_resistance_on_every_other_k_point_percent": 0.0}, "LAK": {"specific_resistance_fOhm_m2": 0.844, "conductance_per_fOhm_m2": 0.6769, "perfect_crystal's_ballistic_conductance_per_fOhm_m2": {"lower grain": 1.48, "upper grain": 1.69}, "percent_of_channels_reflected": {"lower grain": 54.4, "upper grain": 59.9}, "percent_that_must_reflect_for_want_of_a_channel_at_the_same_wavevector_of_this_cell": {"lower grain": 0.0, "upper grain": 12.0}, "change_in_the_resistance_on_every_other_k_point_percent": 0.4}}, "its_range_across_methods_as_percent_of_their_mean": 1.2, "resistivity_that_one_such_boundary_across_a_line_every_10_nm_would_add_uOhm_cm": {"r²SCAN": 8.34, "PBEsol": 8.35, "LAK": 8.44}, "the_clean_boundary": {"r²SCAN_energy_J_m2": 2.21, "specific_resistance_fOhm_m2": {"r²SCAN": 0.76, "PBEsol": 0.763, "LAK": 0.765}}, "added_resistance": {"fOhm_m2": {"r²SCAN": 0.074, "PBEsol": 0.072, "LAK": 0.079}, "as_percent_of_the_clean": {"r²SCAN": 9.8, "PBEsol": 9.4, "LAK": 10.3}, "agreement": "Every method has the resistance rise.", "fOhm_m2_on_every_other_k_point": {"r²SCAN": 0.075, "PBEsol": 0.072, "LAK": 0.079}}, "the_boundary": {"about": "In r²SCAN, against the perfect crystal with as many atoms. An atom is disturbed if its dozen or so nearest neighbours lie, as a root mean square, over 0.26 Å from their places on either side. Those counts, the distances and the holes are of the host's atoms alone. A guest's neighbours reach to 1.25 times its shortest bond to another element, allowing for the atoms' sizes.", "guests": [{"height_over_the_boundary's_plane_A": -2.3, "neighbours_A": [["Ru", 1.89], ["Ru", 2.03], ["Ru", 2.03], ["Ru", 2.06], ["Ru", 2.09]], "Voronoi_volume_A3": 9.5, "Bader_charge_e": -1.04}], "the_guest_in_the_bulk": {"sort": "an added atom", "neighbours_A": [["Ru", 2.01], ["Ru", 2.01], ["Ru", 2.01], ["Ru", 2.01], ["Ru", 2.01], ["Ru", 2.01]], "Voronoi_volume_A3": 8.1, "Bader_charge_e": -1.13}, "farthest_that_a_host_atom_moved_A": 0.84, "with_the_guests": {"repeat's_area_A2": 100.7, "excess_volume_A3_per_A2": 0.35, "disturbed_atoms_per_nm2": 40.7, "thickness_of_their_layer_A": 7.2, "change_in_pairs_within_3.24_A_per_nm2": {"Ru–Ru": -19.9}, "shortest_distances_A": {"Ru–Ru": {"here": 2.39, "in_the_bulk": 2.64}}, "roomiest_hole's_distance_to_its_atoms_A": {"here": 2.12, "in_the_bulk": 1.89}}, "clean": {"repeat's_area_A2": 100.7, "excess_volume_A3_per_A2": 0.29, "disturbed_atoms_per_nm2": 38.7, "thickness_of_their_layer_A": 6.9, "change_in_pairs_within_3.24_A_per_nm2": {"Ru–Ru": -16.9}, "shortest_distances_A": {"Ru–Ru": {"here": 2.39, "in_the_bulk": 2.64}}, "roomiest_hole's_distance_to_its_atoms_A": {"here": 2.11, "in_the_bulk": 1.89}}}, "structure": {"repeat_in_the_plane_A": [[9.7382, 0.0, 0.0], [4.1066, 10.3436, 0.0]], "lower_crystal": {"fills_the_heights_below_A": -0.134, "vectors_A": [[-9.7382, 0.0, 0.0], [-4.1066, -10.3436, 0.0], [-3.7427, -2.0334, 0.2681]], "atoms_A": [["Ru", 5.054, 1.687, -1.586], ["Ru", 3.558, 0.169, -0.022]]}, "atoms_between_A": [["Ru", 3.566, 0.165, -0.031], ["Ru", 10.279, 10.179, 0.031], ["Ru", 3.911, 8.489, 0.285], ["Ru", 6.54, 8.129, 0.325], ["Ru", 9.918, 6.441, 0.542], ["Ru", 2.802, 6.108, 0.574], ["Ru", 6.181, 4.419, 0.781], ["Ru", 8.8, 4.071, 0.801], ["Ru", 2.449, 2.381, 1.017], ["Ru", 5.065, 2.051, 1.066], ["Ru", 8.412, 0.348, 1.313], ["Ru", 1.313, 0.007, 1.343], ["Ru", 8.779, 8.649, 1.597], ["Ru", 11.404, 8.325, 1.678], ["Ru", 5.031, 6.617, 1.893], ["Ru", 7.66, 6.278, 1.932], ["Ru", 11.055, 4.583, 2.097], ["Ru", 3.944, 4.248, 2.14], ["Ru", 9.935, 2.194, 2.393], ["Ru", 7.325, 2.555, 2.416], ["Ru", 3.513, 0.504, 2.626], ["Ru", 6.182, 0.187, 2.673], ["Ru", 3.932, 8.852, 2.92], ["Ru", 6.507, 8.477, 2.992], ["Ru", 9.946, 6.815, 3.258], ["Ru", 2.804, 6.518, 3.299], ["Ru", 8.824, 4.407, 3.451], ["Ru", 6.188, 4.756, 3.486], ["Ru", 2.428, 2.717, 3.708], ["Ru", 5.042, 2.42, 3.73], ["Ru", 8.414, 0.708, 3.961], ["Ru", 1.296, 0.348, 4.008], ["Ru", 8.841, 8.975, 4.21], ["Ru", 11.478, 8.692, 4.442], ["N", 5.378, 0.524, 4.54], ["Ru", 7.639, 6.633, 4.556], ["Ru", 5.039, 7.049, 4.665], ["Ru", 3.937, 4.611, 4.761], ["Ru", 11.022, 4.894, 4.77], ["Ru", 9.964, 2.51, 5.001], ["Ru", 7.32, 2.889, 5.092], ["Ru", 3.529, 0.852, 5.307], ["Ru", 8.791, 4.84, 5.984], ["Ru", 12.322, 6.766, 6.004], ["Ru", 9.786, 7.234, 6.006], ["Ru", 7.039, 8.677, 6.068], ["Ru", 6.195, 5.285, 6.288], ["Ru", 6.039, 0.245, 6.293], ["Ru", 5.068, 2.917, 6.3], ["Ru", 8.702, 0.236, 6.429], ["Ru", 2.396, 2.909, 6.478], ["Ru", 1.446, 0.324, 6.663], ["Ru", 4.453, 8.42, 6.739], ["Ru", 3.756, 4.972, 7.2], ["Ru", 9.633, 2.498, 7.408], ["Ru", 11.499, 8.662, 7.444], ["Ru", 10.835, 4.974, 7.472], ["Ru", 7.122, 1.969, 7.767], ["Ru", 7.812, 6.886, 7.888], ["Ru", 8.937, 9.228, 8.135], ["Ru", 4.38, 1.496, 8.176], ["Ru", 8.107, 4.359, 8.222], ["Ru", 5.226, 6.583, 8.525], ["Ru", 6.313, 8.955, 8.585], ["Ru", 5.593, 3.944, 8.627], ["Ru", 1.77, 1.332, 8.839], ["Ru", 2.525, 6.29, 9.07], ["Ru", 2.877, 3.606, 9.108], ["Ru", 8.915, 0.892, 9.275], ["Ru", 3.669, 8.608, 9.328], ["Ru", 9.64, 5.894, 9.607], ["Ru", 10.063, 3.28, 9.738], ["Ru", 6.275, 0.501, 9.767], ["Ru", 10.782, 8.281, 9.868], ["Ru", 6.999, 5.526, 10.169], ["Ru", 7.411, 2.825, 10.212], ["Ru", 3.661, 0.095, 10.325], ["Ru", 8.14, 7.874, 10.384], ["Ru", 4.404, 5.152, 10.629], ["Ru", 4.779, 2.474, 10.682], ["Ru", 5.169, 10.133, 10.876], ["Ru", 5.531, 7.542, 10.949], ["Ru", 11.557, 4.796, 11.206], ["Ru", 2.189, 2.144, 11.293], ["Ru", 12.266, 9.748, 11.442], ["Ru", 2.919, 7.165, 11.5], ["Ru", 8.908, 4.415, 11.741], ["Ru", 9.291, 1.766, 11.776], ["Ru", 9.635, 9.384, 11.974], ["Ru", 10.031, 6.789, 12.033], ["Ru", 6.282, 4.031, 12.274], ["Ru", 6.651, 1.392, 12.292], ["Ru", 7.029, 9.024, 12.51], ["Ru", 7.409, 6.418, 12.573], ["Ru", 3.676, 3.666, 12.797], ["Ru", 4.047, 1.043, 12.836], ["Ru", 4.406, 8.661, 13.058], ["Ru", 4.788, 6.051, 13.094], ["Ru", 10.776, 3.3, 13.339], ["Ru", 1.42, 0.678, 13.375], ["Ru", 11.527, 8.294, 13.593], ["Ru", 11.904, 5.673, 13.643], ["Ru", 8.152, 2.922, 13.86], ["Ru", 8.537, 0.306, 13.912], ["Ru", 8.904, 7.923, 14.134], ["Ru", 9.281, 5.309, 14.181], ["Ru", 5.54, 2.558, 14.402], ["Ru", 10.023, 10.284, 14.444], ["Ru", 6.28, 7.556, 14.666], ["Ru", 6.658, 4.939, 14.71], ["Ru", 2.92, 2.194, 14.937], ["Ru", 7.399, 9.914, 14.978], ["Ru", 3.662, 7.18, 15.201], ["Ru", 4.041, 4.567, 15.248], ["Ru", 10.034, 1.824, 15.473], ["Ru", 4.779, 9.556, 15.52], ["Ru", 10.776, 6.815, 15.739], ["Ru", 11.155, 4.201, 15.783], ["Ru", 7.413, 1.456, 16.014], ["Ru", 11.896, 9.183, 16.056]], "upper_crystal": {"fills_the_heights_above_A": 16.163, "vectors_A": [[-9.7382, 0.0, 0.0], [-4.1066, -10.3436, 0.0], [0.7426, 4.988, 0.2679]], "atoms_A": [["Ru", 8.155, 6.445, 16.275], ["Ru", 8.532, 3.829, 16.32]]}}, "run_times": ["relaxations of the guest in the boundary's holes, on the learned potential PET-MAD (238 atoms): 733 s on 32 vCPUs (AMD EPYC).", "r²SCAN relaxation of the boundary with its guest, in our DFT code (238 atoms): 380 s on 32 vCPUs (Intel Xeon).", "r²SCAN single points of the grains' perfect crystals, in our DFT code, 2 runs (2 atoms): 10 to 12 s each on one H200.", "r²SCAN relaxation of the clean boundary, in our DFT code (236 atoms): 16 s on one H200.", "relaxations of the guest in the perfect crystal's holes, on the learned potential PET-MAD (145 atoms): 69 s on 32 vCPUs (AMD EPYC).", "r²SCAN relaxation of the guest in the perfect crystal, in our DFT code, 3 runs (144 to 145 atoms): 16 to 20 s each on one H200.", "r²SCAN single point of the perfect supercell, in our DFT code (144 atoms): 56 s on 16 vCPUs (AMD EPYC).", "r²SCAN single point of the guest in the perfect crystal, in our DFT code (145 atoms): 98 s on one H200.", "r²SCAN single point of the perfect supercell, in our DFT code (144 atoms): 72 s on one H200.", "PBEsol relaxation of the bulk, in our DFT code (2 atoms): 8 s on 16 vCPUs (AMD EPYC).", "PBEsol single point of the guest in the perfect crystal, in our DFT code (145 atoms): 56 s on one H200.", "PBEsol single point of the perfect supercell, in our DFT code (144 atoms): 40 s on one H200.", "RPBE relaxation of the bulk, in our DFT code (2 atoms): 9 s on 16 vCPUs (AMD EPYC).", "RPBE single point of the guest in the perfect crystal, in our DFT code (145 atoms): 58 s on one H200.", "RPBE single point of the perfect supercell, in our DFT code (144 atoms): 44 s on one H200.", "r²SCAN single point of the bicrystal with its guests, in our DFT code (238 atoms): 94 s on one H100.", "PBEsol single point of the bicrystal with its guests, in our DFT code (238 atoms): 55 s on one H100.", "PBEsol single points of the grains' perfect crystals, in our DFT code (2 atoms): 13 s on one H200.", "RPBE single point of the bicrystal with its guests, in our DFT code (238 atoms): 55 s on one H100.", "RPBE single points of the grains' perfect crystals, in our DFT code (2 atoms): 9 s on one H200.", "r²SCAN single point of the bicrystal, in our DFT code (236 atoms): 90 s on one H200.", "PBEsol single point of the bicrystal, in our DFT code (236 atoms): 50 s on one H200.", "RPBE single point of the bicrystal, in our DFT code (236 atoms): 46 s on one H200.", "r²SCAN transmission in our DFT code (344 atoms): 331 s on one H100.", "PBEsol transmission in our DFT code (344 atoms): 316 s on one H100.", "LAK transmission in our DFT code (344 atoms): 373 s on one H100.", "r²SCAN transmission in our DFT code (343 atoms): 297 s on one H200.", "PBEsol transmission in our DFT code (343 atoms): 279 s on one H200.", "LAK transmission in our DFT code (343 atoms): 324 s on one H200.", "r²SCAN relaxation of the boundary with its guests taken out again, in our DFT code (236 atoms): 775 s on 32 vCPUs (AMD EPYC 9755)."]}